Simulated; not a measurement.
{"formula": "LaMn2P2", "space_group": "I4/mmm", "property": "phonon-limited electrical resistivity", "method": {"name": "An attempt at harmonic phonons and their coupling to the electrons by linear response in r²SCAN, without spin–orbit coupling, and then at the Boltzmann equation, whose result our own script scales to the converged plasma energy", "program": "dft", "known_error": "In our tests it gave 0.35 to 1.6 times the measured resistivities of 37 compounds, and typically 0.85 times."}, "notes": ["The DFT code relaxed the crystal again in r²SCAN, where its volume is 13.1% smaller, its cell's proportions change by 15% and its atoms move by up to 0.23 Å. Linear response gave its harmonic phonons and their coupling to the electrons, on a mesh that stands for a supercell 11 Å wide. The electrons' smearing of 0.4 eV, with which the phonons were calculated, can hide a weak charge-density wave. For the sums over the Fermi surface, the phonons and their coupling were interpolated onto a much denser mesh.", "By Drude's formula, the resistivity is scaled from the plasma energy on the Fermi surface's mesh to the converged one. The mean free path isn't scaled, and its change with the mesh isn't given. With an eighth of the points on the mesh for the Fermi surface, the resistivity comes out within 1%, and the wire's differs by under 1%. The full mesh's density of states is within 3% of the converged one. The phonons' own mesh wasn't refined. At q = (0.5, 0, 0.5) in the reciprocal axes of the cell that is given, where a distortion would double the primitive cell, the phonons are merely interpolated, so an instability there could be missed.", "Spin fluctuations are left out, and if they are strong here they would add to the resistivity.", "The remaining notes are on the crystal's structure and ground state.", "r²SCAN can give a metal moments that are too large, or that the real one lacks, and can choose the wrong order.", "r²SCAN's large moments on Mn made several metals' volumes over 5% too large in our tests."], "values": {"resistivity_300K_microohm_cm": null}, "structure": {"cell": {"a": 3.888, "c": 12.269}, "sites": [["La", "2a", 0, 0, 0], ["Mn", "4d", 0, 0.5, 0.25], ["P", "4e", 0, 0, 0.366]], "relaxed_in": "r²SCAN", "starting_structure": "a calculated one, made by putting other elements into a structure from the Materials Project or the Crystallography Open Database and relaxing it with the learned potential PET-OMat"}, "ground_state": {"method": "r²SCAN", "program": "dft", "energy_above_hull_meV_per_atom": 9, "magnetic_order": "antiferromagnetic"}, "notes_on_the_results": {"notes": ["No value is given. The ground state has moments, which a run in PBEsol didn't keep, and this calculation is of the crystal without them.", "r²SCAN relaxes it to a rather different crystal. The run's numbers follow all the same. They may be far off.", "By the Boltzmann equation, phonons give a perfect crystal 34.7 μΩ cm at 300 K, as the inverse of its mean conductivity. It is 37.1 in the plane of a and b, and 30.7 along c.", "Carriers, in r²SCAN: a plasma energy of 3.40 eV, 0.84 states per eV per atom at the Fermi level, and a root mean square speed of 0.29 × 10⁶ m/s. The plasma energy is a root mean square over directions. It is 3.18 in the plane of a and b, and 3.79 along c.", "Scattering: λ = 0.34, and λ_tr = 0.37 with each collision counted by how much it turns the current. Half of λ_tr comes from phonons under 19.5 meV. The lifetime, by Drude's formula, is 12.2 fs.", "In μΩ cm, the resistivity is 1207 λ_tr over the square of the plasma energy in eV, times 0.91 for how fully 300 K excites the phonons, and times 0.99 for the rest: the current favours the states that scatter least, and the bands change within kT of the Fermi level. With only the temperature and the phonons' excitation changed, as in Ziman's formula, it rises by 0.390% per K at 300 K, and falls to 4.41 μΩ cm at 77 K, where that formula errs high. Half of the resistivity at 77 K comes from phonons under 14.5 meV.", "The mean free path, weighted by the current, is 4.35 nm. A square wire 8 nm wide along c, the best of three directions at right angles, would have 47.1 μΩ cm, if its walls scatter every electron diffusely. Wires in other directions may differ: in our two tests on cubic metals, they gave up to 7% more in NiAl, and about twice as much in ReO₃."]}, "run_times": {"this_property": ["r²SCAN single point, 2 runs (5 atoms): 6 s (100 k-points) and 10 s (1,125 k-points) on 4 vCPUs (Intel Xeon).", "r²SCAN relaxation, 2 runs (5 atoms): 18 s (400 k-points, 7 steps) and 22 s (512 k-points, 5 steps) on 4 vCPUs (Intel Xeon).", "r²SCAN DFPT electron–phonon coupling with its ground state, Boltzmann resistivity and Eliashberg equations (5 atoms, 432 k-points, 16-point q-mesh, 8,192-point fine k- and q-mesh): 68 min on 16 vCPUs (Intel Xeon).", "Together these used 18 vCPU-hours."]}}